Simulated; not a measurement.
{"formula": "CaTbCuSe3", "space_group": "Cmcm", "property": "relaxed structure and formation energy", "method": {"name": "r²SCAN", "program": "our DFT code", "known_error": "On compounds of trivalent lanthanides with 4f in the core in our tests, it missed measured volumes by 1.5% and five formation enthalpies by 0.1 eV per atom on average. Its competing phases and elements may have used any of our builds. Put on one zero, their energies agreed within 0.13 meV per atom in nine of ten, but about one magnetic run in fifty ended in another state."}, "notes": ["A learned potential took the relaxation's first steps, and DFT finished it. No distortion of lower symmetry was looked for, except any that an order of spins or orbitals brings, so the crystal may be unstable against one.", "The hull is built from a list of measured and predicted phases of these elements, in the same method. Most of those were relaxed by a learned potential and then loosely by DFT, which in a few left the potential's cell as it was.", "A label such as Se1 counts that element's sites, in the structure's order.", "Tb is calculated as trivalent, with its 4f electrons held in the core, so their moment and levels are left out. Its PAW file is pslibrary's, regenerated with an added f projector that was set by agreement with VASP.", "Holding 4f in the core leaves false steps in formation energy from one lanthanide to the next. The energy above the hull mostly cancels these steps. A frozen 4f shell overstates the lanthanides' contraction. In our r²SCAN tests against measured cells, insulators' volumes were typically 2% too large with Pr or Nd and 1 to 2% too small with Dy to Tm, against 0.5% too large with Y, La or Lu.", "r²SCAN puts Cu's and Ag's filled d levels too high, so such a compound's gap is typically 0.6 to 1.1 eV too narrow, and can close."], "caution": "Some of these results are doubtful; see the notes after them.", "structure": {"cell": {"a": 3.997, "b": 13.182, "c": 10.644}, "sites": [["Ca", "4c", 0, 0.2434, 0.25], ["Tb", "4a", 0, 0, 0], ["Cu", "4c", 0, 0.5243, 0.25], ["Se", "4c", 0, 0.9125, 0.25], ["Se", "8f", 0, 0.3577, 0.5742]], "relaxed_in": "r²SCAN", "before_relaxation": {"source": "a calculated one from the Alexandria database", "space_group": "Cmcm", "cell": {"a": 4.016, "b": 13.262, "c": 10.685}, "sites": [["Ca", "4c", 0, 0.2422, 0.25], ["Tb", "4a", 0, 0, 0], ["Cu", "4c", 0, 0.524, 0.25], ["Se", "4c", 0, 0.9114, 0.25], ["Se", "8f", 0, 0.3571, 0.5735]]}}, "values": {"formation_energy_eV_per_atom": -1.741, "energy_above_hull_meV_per_atom": 0, "band_gap_eV": 1.27, "gap_is_direct": false, "least_direct_gap_eV": 1.49, "density_g_per_cm3": 5.92, "volume_Å3_per_atom": 23.37, "magnetic_order_without_4f_moments": "none", "dimensions_of_bonding": 3, "is_polar": false, "nearest_neighbours_Å": {"Cu–Se": 2.43, "Tb–Se": 2.85, "Ca–Se": 2.99}, "neighbours": {"Ca": "8 Se (2 at 2.99, 4 at 3.04 and 2 at 3.77 Å) and 3 Cu (2 at 3.51 and 1 at 3.70 Å) [1 more Se at 4.36 Å]", "Tb": "6 Se (4 at 2.85 and 2 at 2.90 Å) and 4 Cu at 3.34 Å [TbSe₆ octahedron]", "Cu": "4 Se (2 at 2.43 and 2 at 2.48 Å) and 4 Tb at 3.34 Å [CuSe₄ tetrahedron, angles 101 to 112°]", "Se1": "2 Cu at 2.48 Å (107° apart), 2 Tb at 2.90 Å and 2 Ca at 2.99 Å", "Se2": "1 Cu at 2.43 Å, 2 Tb at 2.85 Å and 3 Ca (2 at 3.04 and 1 at 3.77 Å)"}, "shortest_distances_of_other_pairs_Å": {"Ca–Ca": 4.0, "Tb–Tb": 4.0, "Cu–Cu": 4.0}, "lowest_mixture_of_other_formulas": [{"formula": "Tb2Se3", "space_group": "Fddd", "share_of_atoms": 0.417, "formation_energy_eV_per_atom": -2.201, "structure_is_by_analogy": true}, {"formula": "CaSe", "space_group": "Fm-3m", "share_of_atoms": 0.333, "formation_energy_eV_per_atom": -2.324, "structure_is_from": "the Materials Project"}, {"formula": "Cu3Se2", "space_group": "P-42_1m", "share_of_atoms": 0.208, "formation_energy_eV_per_atom": -0.191, "structure_is_from": "the Materials Project"}, {"formula": "Cu", "share_of_atoms": 0.042}], "energy_above_that_mixture_meV_per_atom": -9}, "notes_on_the_results": {"notes": ["Through its 8 Se, Ca shares faces with 2 Ca, edges with 4 Ca, 6 Tb and 3 Cu, and corners with 4 Tb and 4 Cu. Through its 6 Se, Tb shares edges with 6 Ca, 2 Tb and 4 Cu, and corners with 4 Ca and 2 Tb (Tb–Se–Tb 133°). Through its 4 Se, Cu shares edges with 3 Ca and 4 Tb, and corners with 4 Ca and 2 Cu (Cu–Se–Cu 107°).", "The formation energy is relative to fcc Ca, hcp Tb (taken without spin, though weak 5d moments would lower that metal by about 20 meV per atom in r²SCAN with 4f frozen), fcc Cu and trigonal Se.", "Another structure of this formula, one from OQMD in space group Pnma, lies 1 meV per atom below the crystal, which counts as a tie, and has nearly the same volume.", "No moments survive from a start with parallel spins.", "The band gap is indirect, from Γ to the zone-boundary point k = (0, 1, 0). The least direct gap lies at the zone-boundary point k = (0, 1, 0). Here k is in the reciprocal axes of the conventional cell."]}, "run_times": {"relaxation_and_ground_state": ["The learned potential PET-OMat, first guess at the structure, which DFT may not use (12 atoms): 14 s on 4 vCPUs (AMD EPYC).", "Our DFT code, r²SCAN single point, 2 runs (12 atoms): 28 s (48 k-points, spin-polarised) and 43 s (180 k-points) on 4 vCPUs (Intel Xeon).", "Our DFT code, r²SCAN relaxation (12 atoms, 48 k-points, 6 steps): 37 s on 4 vCPUs (Intel Xeon).", "Our DFT code, r²SCAN single point with band energies, 2 runs (12 atoms, 48 k-points): 20 s (bands at 8 k-points) and 36 s (bands at 50 k-points) on 4 vCPUs (Intel Xeon).", "Together these used 12 vCPU-minutes."]}}